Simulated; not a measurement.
{"title": "Selective deposition: binding and first reactions of Hf(MeCp)₂Me(OMe) [methoxo(methyl)bis(methylcyclopentadienyl)hafnium] on bare Co(0001)", "notation": "A star marks what is bound to the surface. MeCp is methylcyclopentadienyl, Me is methyl and OMe is methoxo.", "series": [{"series": "Selective deposition: Hf(MeCp)₂Me(OMe) [methoxo(methyl)bis(methylcyclopentadienyl)hafnium] on each surface", "what_changes": "the surface"}, {"series": "Selective deposition: each precursor on bare Co(0001)", "what_changes": "the precursor"}], "method": {"slab": "The slab was cut from the bulk crystal, with 4 atomic layers. The lowest 2 are held at the bulk's places. Its pattern was then repeated in a wider cell. For this record DFT relaxed all but the 56 held atoms of the slab's 112 (Co₁₁₂), in a periodic cell of 13.03 by 13.03 Å at 120° (1.47 nm²) that is 27.5 Å high.", "dft": "Plane-wave PAW DFT in our DFT code, with a cutoff of 540 eV (around which the plane waves fade out), a 3×3 mesh of k-points shifted from Γ by 0.5 and 0.5 of a step, Gaussian smearing of 0.2 eV and a dipole correction. Each gas is one molecule in a box, at the same cutoff. Structures were converged on r²SCAN+rVV10's own forces, to 0.03 eV/Å unless a doubt says otherwise, by our optimiser, in which a learned potential only chooses the next point. Each energy is then a single point with a search for lower electronic states, magnetic ones included. That search keeps the slab's magnetic order.", "search_for_poses": "Poses of the whole molecule were proposed by the learned potential PET-MAD-S 1.6.0, the learned potential PET-OMat-S 1.0.0 and another learned potential, from 320 starts and by brief heating. DFT relaxed 7 of the lowest. The bound state is the lowest that stayed whole, of those and of the reactions' own starts, and a lower one may exist.", "search_for_reactions": "The sorts of reaction were chosen by rule, from the molecule's groups and the face's sites. Each was searched with the potential PET-MAD (PET-MAD-S 1.6, learned from r²SCAN without spin), with D3(BJ) added, from many docked starts at a few sites of each kind and from the lowest poses, by climbing from half-made bonds and by driving them. DFT followed the likeliest paths of the likeliest sorts, going by their tops and by how firmly their products are held. A product is its own path's, where one was joined, and a lower one may lie at another site. A saddle has a negative curvature in DFT, and was followed down on both sides unless its outcome says otherwise. No barrier was searched for between the gas, the bound state and a path's own start. A lower path, or another reaction altogether, may exist.", "warnings": "The optimiser's points go through the program's interface for dynamics, which can warn of a trajectory's energy whenever the search jumps to an unrelated structure. A real change of electronic state at a given structure shows against its single point, and is then listed as a doubt.", "states": "All of these are r²SCAN+rVV10's, unless a key names another method. An atom's number is its place in the cell, and a bonded neighbour is any atom within about 1.3 times the sum of the covalent radii, which at a saddle can be a mere contact. Energies count from the surface before the step, with any arriving gas far away. An imaginary wavenumber is from DFT's curvature along a direction that the optimiser's model gave, so its size is a lower limit. Atoms' moments are Hirshfeld's. Where a molecule has no bound empty level, its LUMO is a state of its box. A d band's centre is taken from 10 eV below the Fermi level to 5 eV above. The dipole is the whole cell's, and is positive where its positive end is on top. Lists of vibrations hold the other atoms still, and so can give a smaller imaginary one. Positions are those of the molecule and the atoms that hold it, with the vacuum along +z."}, "known_errors": ["This method's transition states missed our check against measurements: r²SCAN+rVV10 put 18 of 19, mostly of small molecules on silicon and metals, lower against the gas than experiments do, and was off by 0.38 eV on average (76% of their mean size, or 3.7 decades in a rate at 250 °C), and rev-vdW-DF2 by 0.30 eV (59%). A second check judged r²SCAN+rVV10's mean errors by pass marks that we fixed beforehand. Its measurements are mostly of small molecules, and its desorptions mostly of weakly bound ones, near 200 K. The 55 free-energy barriers to desorption from metals were 22% off, mostly too high, which passes, but is no better than guessing one value for all (rev-vdW-DF2 was 30% off, mostly too low, and misses). Without Au and Ag r²SCAN+rVV10's error is 32%, which would miss. The 31 on bare oxides and graphite were 18% off, which passes (rev-vdW-DF2 was 29% off, and misses). The 20 prefactors of desorption were 1.5 decades off, mostly too high, which only just passes, but is no better than guessing one value for all. The 16 free-energy barriers to a first reaction on metals were 26% off, mostly too low, which misses (rev-vdW-DF2 was 26% off, mostly too low, and misses). The 14 free-energy barriers to a layer's decomposition on metals were 51% off, mostly too high, which misses, and is no better than guessing one value for all (rev-vdW-DF2 was 50% off, and misses). The worst was four times too high, in a perfect layer that left its fragments no free site, and 3 more layers gave no value. The 10 chances that a precursor reacts at a collision were 4.2 decades off, too high in 8, which misses, and is no better than guessing one value for all (rev-vdW-DF2 was 4.0 decades off, too high in 8, and misses). About half of those references are our estimates from the dose that saturates a face, whereas the calculation is for its best site. The 12 chances that H₂ or CH₄ reacts at a collision with a metal were 1.6 decades off, too high in 12, which passes (rev-vdW-DF2 was 1.0 decades off, too high in 10, and passes). The 43 full layers' densities were 27% off, which misses. On metals the outcome was right for 42 of 43 molecules that react on heating, and 18 of 27 that leave whole, which misses. Another 5 of its slowest cases hadn't ended. No rate was checked for a precursor of Mo, Ru or Hf, on a native oxide, or for any precursor on a layer.", "In r²SCAN+rVV10, 39 bound states moved by 0.02 eV on average (1% of the binding), and by 0.2 eV at most. The tops of 34 fastest reactions moved by 0.11 eV (11% of the barrier): four were lower by 0.1 to 0.5 eV, and three were higher, the worst by 0.8 and 1.2 eV. Once a slower reaction's top fell by 0.5 eV, which made it the fastest. Both searches share their potentials and their rules for sites, so they can miss the same path.", "Four cases with cobalt's spin, three of them on its oxide, were repeated in VASP as r²SCAN+rVV10 single points. Of their 14 energies, 12 agree within 0.03 eV (by 1% of their mean size, on average). The other two are 0.4 and 1.1 eV higher in VASP (32% and 24%), which kept another spin in the first, and probably another electronic state in the second. Two repeats on the metal didn't finish.", "Outside the rates, energies are electronic ones, extrapolated to no smearing, with no zero-point, thermal or entropy terms and no spin–orbit coupling. They hold for this slab and coverage, and the slab's size wasn't varied for this case.", "The face is one ideal slab, without steps, defects or impurities other than any that its description names, and it carries one such molecule in each cell.", "These are calculated steps on ideal slabs, and no forecast of whether or where a film grows, even where the methods agree. A rule that we built on such steps called 22 of 50 published cases of selective deposition rightly (44%), where always saying “no selectivity” gets 25."], "binding": {"value": {"quantity": "adsorption energy, which is negative where it binds. With its sign turned it's the barrier to desorption, if none lies in the way of adsorption", "eV": {"r²SCAN+rVV10": -1.61, "optB88-vdW": -1.31, "rev-vdW-DF2": -1.25, "RPBE": 0.47}}, "relaxed_poses_above_the_lowest_in_r²SCAN+rVV10_eV": "0.00 (it reacted), 0.33, 0.33, 0.51, 0.51, 0.65, 0.69. These are the relaxations' own energies, before any search for a lower magnetic state.", "held_by": "3 bonds between its C and the face's Co", "shortest_distances_Å": {"its C to the face's Co": 2.23}, "its_most_stretched_bond": "Hf–C, by 9%", "states": {"the surface alone": {"bonded_neighbours_Å": {"Co106": "9 Co at 2.39 to 2.46", "Co107": "9 Co at 2.39 to 2.46"}, "bader_charges_e": {"Co106": -0.02, "Co107": -0.02}, "moments_muB": {"cell": 200.28, "Co106": 1.8, "Co107": 1.8}, "work_function_eV": 5.1, "d_band_centres_from_the_fermi_level_eV": {"Co106": -1.72, "Co107": -1.72}, "cell's_moment_by_method_muB": {"r²SCAN+rVV10": 200.3, "rev-vdW-DF2": 186.0, "optB88-vdW": 185.2, "RPBE": 188.1}, "dipole_e_Å": 0.04}, "the free molecule": {"bonded_neighbours_Å": {"Hf113": "O145 1.93, 11 C at 2.26 to 2.56", "C140": "H142 1.09, H143 1.09, H141 1.10, Hf113 2.26"}, "bader_charges_e": {"Hf113": 2.27, "C140": -0.44}, "homo_lumo_gap_eV": {"r²SCAN+rVV10": 4.4}}, "the bound molecule": {"bonded_neighbours_Å": {"Co106": "C140 2.23, 9 Co at 2.43 to 2.49", "Co107": "C140 2.23, 9 Co at 2.42 to 2.49", "Hf113": "O145 1.91, 11 C at 2.45 to 2.56", "C140": "H141 1.11, H142 1.11, H143 1.12, Co106 2.23, Co107 2.23, Co110 2.24, Hf113 2.46"}, "bader_charges_e": {"Co106": 0.06, "Co107": 0.06, "Hf113": 2.27, "C140": -0.59, "sum over the atoms from the gas": 0.11}, "moments_muB": {"cell": 200.28, "Co106": 1.71, "Co107": 1.72, "Hf113": 0.01, "C140": 0.01}, "work_function_eV": 3.41, "dipole_e_Å": 1.42}}, "vibrations": {"method": "r²SCAN+rVV10, harmonic, with imaginary wavenumbers written as negative", "moving_atoms": "C14H20HfO", "zero_point_energy_less_the_reactants_eV": -0.03, "wavenumbers_per_cm": [3233, 3229, 3217, 3202, 3197, 3191, 3150, 3116, 3106, 3098, 3077, 3051, 3047, 3026, 3017, 2984, 2959, 2886, 2834, 2686, 1521, 1517, 1488, 1486, 1480, 1472, 1469, 1467, 1465, 1431, 1426, 1421, 1407, 1402, 1400, 1373, 1366, 1268, 1261, 1257, 1253, 1250, 1242, 1179, 1169, 1153, 1094, 1084, 1066, 1062, 1054, 1048, 1043, 1042, 994, 988, 952, 947, 940, 922, 920, 892, 882, 877, 869, 867, 829, 824, 813, 812, 809, 643, 640, 633, 632, 623, 619, 483, 428, 410, 355, 345, 338, 332, 306, 301, 295, 281, 264, 248, 229, 194, 163, 158, 142, 124, 112, 108, 93, 77, 73, 63, 57, 53, 25, 19, 15, 14]}, "positions_Å": "Co106 0.45 9.93 12.05; Co107 0.92 12.37 12.03; Co110 2.80 10.75 12.03; Hf113 1.57 10.96 16.20; C114 2.68 9.36 17.71; C115 3.45 9.29 16.52; C116 4.87 9.72 16.35; C117 2.62 8.76 15.52; C118 1.35 8.45 16.08; C119 1.40 8.79 17.44; H120 3.03 9.72 18.67; H121 5.04 10.18 15.37; H122 5.54 8.85 16.40; H123 5.18 10.42 17.12; H124 2.92 8.59 14.49; H125 0.52 8.01 15.55; H126 0.60 8.67 18.15; C127 0.54 12.74 17.62; C128 0.12 13.06 16.31; C129 0.45 14.31 15.55; C130 -0.71 11.99 15.86; C131 -0.80 11.03 16.89; C132 -0.02 11.49 17.99; H133 1.18 13.35 18.24; H134 0.71 15.12 16.24; H135 -0.40 14.63 14.94; H136 1.30 14.18 14.87; H137 -1.20 11.94 14.90; H138 -1.37 10.12 16.85; H139 0.09 11.00 18.94; C140 1.40 11.02 13.75; H141 1.06 12.05 13.97; H142 2.47 10.81 13.95; H143 0.67 10.20 13.99; C144 3.80 13.34 16.12; O145 3.06 12.15 16.12; H146 3.26 14.14 16.64; H147 4.00 13.66 15.09; H148 4.77 13.18 16.61"}, "reactions": [{"sort": "scission of one of its C–H bonds", "equation": "Hf(MeCp)₂Me(OMe) → C₁₄H₁₉HfO* + H*, by C–H scission", "reacting_bonds": {"where_the_path's_search_began": "at a C bonded to three H and one Hf, over one Co atom", "bonds_to_break": ["C140–H142"], "pairs_that_the_search_drew_together": ["H142–Co110", "C140–Co110"]}, "outcome": "One saddle was found on the path.", "values": [{"quantity": "barrier, from the bound molecule to the highest saddle", "eV": {"r²SCAN+rVV10": 0.7, "optB88-vdW": 0.68, "rev-vdW-DF2": 0.64, "RPBE": 0.98}, "agreement": "The slab's 3 methods with dispersion span 0.06 eV, or 9% of r²SCAN+rVV10's value."}, {"quantity": "energy of the highest saddle, from the reactants apart", "eV": {"r²SCAN+rVV10": -0.91, "optB88-vdW": -0.63, "rev-vdW-DF2": -0.6, "RPBE": 1.45}}, {"quantity": "reaction energy with all the products on the surface, from the reactants apart", "eV": {"r²SCAN+rVV10": -2.19, "optB88-vdW": -1.68, "rev-vdW-DF2": -1.65, "RPBE": 1.04}}], "notes": ["Where two minima follow each other on the path, the saddle between them wasn't located. They can differ in conformation or in bonding.", "In the potential, 1 of the 31 paths that were found reached the product with no saddle."], "states": [{"state": "the path's start", "is": "a minimum", "energy_eV": -1.53, "lengths_Å": {"C140–H142": 1.11, "H142–Co110": 3.24, "C140–Co110": 3.39}, "other_bonds_since_the_reactants": "Co96–C140, Co100–C140 and Co101–C140 formed"}, {"state": "intermediate 1", "is": "a minimum", "energy_eV": -1.61, "lengths_Å": {"C140–H142": 1.11, "H142–Co110": 2.92, "C140–Co110": 2.23}, "bonded_neighbours_Å": {"Co110": "C140 2.23, 9 Co at 2.41 to 2.49", "C140": "H143 1.11, H142 1.11, H141 1.12, Co101 2.22, Co110 2.23, Co96 2.23, Hf113 2.45", "H142": "C140 1.11"}, "bader_charges_e": {"Co110": 0.06, "C140": -0.6, "H142": 0.02, "sum over the atoms from the gas": 0.12}, "moments_muB": {"cell": 200.29, "Co110": 1.71, "C140": 0.01, "H142": -0.01}, "work_function_eV": 3.4, "dipole_e_Å": 1.42, "other_bonds_since_the_reactants": "Co96–C140 and Co101–C140 formed"}, {"state": "the saddle", "is": "a saddle", "energy_eV": -0.91, "lengths_Å": {"C140–H142": 1.45, "H142–Co110": 2.53, "C140–Co110": 2.22}, "imaginary_wavenumber_per_cm": 1035, "bonded_neighbours_Å": {"Co110": "C140 2.22, 9 Co at 2.40 to 2.51", "C140": "H143 1.11, H141 1.12, Co96 2.04, Co110 2.22, Co101 2.26, Hf113 2.44", "H142": "Co96 1.56"}, "bader_charges_e": {"Co110": 0.09, "C140": -0.75, "H142": -0.04, "sum over the atoms from the gas": -0.17}, "moments_muB": {"cell": 200.08, "Co110": 1.73, "C140": -0.01, "H142": -0.03}, "work_function_eV": 3.68, "dipole_e_Å": 1.2, "other_bonds_since_the_reactants": "Co96–C140, Co96–H142 and Co101–C140 formed"}, {"state": "the path's end", "is": "a minimum", "energy_eV": -2.19, "lengths_Å": {"C140–H142": 2.65, "H142–Co110": 3.07, "C140–Co110": 2.21}, "bonded_neighbours_Å": {"Co110": "C140 2.21, 9 Co at 2.43 to 2.51", "C140": "H143 1.12, H141 1.12, Co96 2.02, Co101 2.12, Co110 2.21, Hf113 2.34", "H142": "Co91 1.71, Co96 1.72, Co106 1.75"}, "bader_charges_e": {"Co110": 0.11, "C140": -0.85, "H142": -0.36, "sum over the atoms from the gas": -0.76}, "moments_muB": {"cell": 200.46, "Co110": 1.77, "C140": 0.02, "H142": 0.0}, "work_function_eV": 3.68, "dipole_e_Å": 1.2, "other_bonds_since_the_reactants": "Co91–H142, Co95–O145, Co96–Hf113, Co96–C140, Co96–H142, Co101–C140 and Co106–H142 formed"}], "vibrations_at_its_top": {"method": "r²SCAN+rVV10, harmonic, with imaginary wavenumbers written as negative", "moving_atoms": "C14H20CoHfO", "zero_point_energy_less_the_reactants_eV": -0.18, "wavenumbers_per_cm": [3249, 3238, 3206, 3200, 3199, 3197, 3140, 3120, 3108, 3104, 3068, 3051, 3039, 3009, 3001, 2974, 2931, 2846, 2690, 1669, 1525, 1523, 1492, 1486, 1481, 1472, 1466, 1458, 1451, 1437, 1428, 1422, 1417, 1398, 1393, 1378, 1374, 1259, 1254, 1252, 1246, 1244, 1173, 1161, 1136, 1104, 1090, 1069, 1059, 1047, 1041, 1040, 1039, 993, 988, 956, 952, 926, 911, 895, 875, 870, 869, 858, 832, 828, 820, 806, 802, 751, 647, 643, 631, 631, 623, 613, 509, 465, 361, 355, 346, 340, 335, 334, 299, 294, 284, 248, 239, 228, 220, 213, 209, 199, 192, 176, 172, 167, 147, 138, 122, 105, 83, 76, 56, 36, 34, 24, 18, 17, -1038]}, "positions_Å": {"the saddle": "Co96 2.32 8.32 12.07; Co101 4.66 9.14 12.06; Co110 2.80 10.78 12.02; Hf113 2.23 8.42 15.76; C114 0.82 9.44 17.51; C115 0.02 9.56 16.35; C116 -1.29 8.90 16.08; C117 0.69 10.43 15.47; C118 1.86 10.92 16.12; C119 1.93 10.33 17.38; H120 0.58 8.84 18.38; H121 -1.37 8.58 15.04; H122 -2.11 9.61 16.26; H123 -1.45 8.04 16.73; H124 0.34 10.73 14.49; H125 2.56 11.64 15.71; H126 2.70 10.51 18.12; C127 3.14 6.75 17.39; C128 3.59 6.25 16.15; C129 3.25 4.93 15.54; C130 4.46 7.22 15.60; C131 4.59 8.29 16.53; C132 3.79 7.98 17.65; H133 2.46 6.24 18.06; H134 2.51 4.39 16.14; H135 4.14 4.31 15.46; H136 2.85 5.04 14.52; H137 4.97 7.13 14.65; H138 5.21 9.17 16.39; H139 3.70 8.57 18.54; C140 3.09 9.33 13.67; H141 4.14 9.02 13.92; H142 1.72 8.94 13.37; H143 2.91 10.39 13.93; C144 0.15 5.95 15.33; O145 0.95 7.09 15.21; H146 0.43 5.20 14.58; H147 -0.90 6.20 15.16; H148 0.25 5.50 16.33", "the path's end": "Co91 -0.04 7.52 11.97; Co95 1.86 5.92 12.29; Co96 2.33 8.34 12.15; Co101 4.68 9.15 12.01; Co106 0.43 9.96 11.98; Co110 2.80 10.78 12.07; Hf113 2.60 7.70 15.18; C114 0.81 7.80 16.98; C115 0.13 8.33 15.85; C116 -1.11 7.77 15.24; C117 0.80 9.51 15.48; C118 1.85 9.75 16.41; C119 1.83 8.71 17.35; H120 0.53 6.91 17.52; H121 -0.93 7.32 14.25; H122 -1.85 8.56 15.07; H123 -1.55 7.00 15.87; H124 0.52 10.16 14.66; H125 2.51 10.60 16.40; H126 2.46 8.61 18.21; C127 3.85 6.43 16.94; C128 4.11 5.68 15.77; C129 3.79 4.25 15.53; C130 4.85 6.52 14.91; C131 5.12 7.75 15.57; C132 4.50 7.70 16.83; H133 3.30 6.07 17.80; H134 3.06 3.87 16.24; H135 4.70 3.65 15.61; H136 3.40 4.09 14.51; H137 5.28 6.22 13.96; H138 5.72 8.56 15.19; H139 4.53 8.47 17.57; C140 3.31 9.30 13.63; H141 4.41 9.34 13.86; H142 0.84 8.59 12.97; H143 2.92 10.28 13.99; C144 0.78 5.10 14.94; O145 1.58 6.10 14.33; H146 1.13 4.11 14.65; H147 -0.26 5.19 14.62; H148 0.83 5.19 16.03"}}, {"sort": "scission of its Hf–OMe bond", "equation": "Hf(MeCp)₂Me(OMe) → Hf(MeCp)₂Me* + OMe*", "outcome": "DFT joined no sound path from the reactants to the product. A proposed top converged to a saddle, which wasn't followed down. The product has a lower form, which a learned potential found and DFT relaxed, and the way to it wasn't calculated. The reaction energy is that form's.", "doubts": ["Some of these results are doubtful; see the notes after them."], "values": [{"quantity": "barrier, from the bound molecule to the highest saddle", "eV": {"r²SCAN+rVV10": 0.39, "optB88-vdW": 0.22, "rev-vdW-DF2": 0.35, "RPBE": 0.53}, "agreement": "The slab's 3 methods with dispersion span 0.17 eV, or 44% of r²SCAN+rVV10's value."}, {"quantity": "energy of the highest saddle, from the reactants apart", "eV": {"r²SCAN+rVV10": -1.22, "optB88-vdW": -1.09, "rev-vdW-DF2": -0.89, "RPBE": 1.0}}, {"quantity": "reaction energy with all the products on the surface, from the reactants apart", "eV": {"r²SCAN+rVV10": -1.37, "optB88-vdW": -0.8, "rev-vdW-DF2": -0.86, "RPBE": 1.95}}], "states": [{"state": "the saddle", "lengths_Å": {"Hf113–O145": 2.01, "Hf113–Co85": 4.27, "O145–Co105": 2.54}, "imaginary_wavenumber_per_cm": 44, "bonded_neighbours_Å": {"Co85": "9 Co at 2.42 to 2.52", "Co105": "9 Co at 2.47 to 2.52", "Hf113": "O145 2.01, 11 C at 2.25 to 2.58", "O145": "C144 1.41, Hf113 2.01"}, "bader_charges_e": {"Co85": 0.07, "Co105": 0.12, "Hf113": 2.27, "O145": -1.22}, "moments_muB": {"cell": 200.33, "Co85": 1.76, "Co105": 1.86, "Hf113": 0.0, "O145": 0.01}, "work_function_eV": 3.75, "dipole_e_Å": 1.14}, {"state": "the settled product", "bonded_neighbours_Å": {"Co92": "9 Co at 2.42 to 2.49, Hf113 2.76", "Co97": "9 Co at 2.37 to 2.51", "Hf113": "H143 2.09, 11 C at 2.50 to 2.58, Co101 2.73, Co92 2.76, Co105 3.26", "O145": "C144 1.42, Co106 1.98, Co88 1.99, Co102 1.99"}, "bader_charges_e": {"Co92": -0.27, "Co97": -0.03, "Hf113": 1.93, "O145": -1.19}, "moments_muB": {"cell": 199.92, "Co92": 1.63, "Co97": 1.82, "Hf113": -0.25, "O145": 0.11}, "work_function_eV": 3.33, "dipole_e_Å": 1.49}], "notes_on_the_results": {"doubts": ["Its saddle is DFT's version of a proposed path's top, and wasn't joined to the reactants and the product, so a higher one may lie on the way."]}}], "other_sorts_that_were_searched": [{"sort": "scission of its Hf–Me bond", "equation": "Hf(MeCp)₂Me(OMe) → Hf(MeCp)₂(OMe)* + Me*", "outcome": "In DFT its product fell back, with no barrier."}], "rates": {"about": "Rates are by transition-state theory, from each named method's energies on r²SCAN+rVV10's structures, with a value for each temperature. The spread is the range of the methods' logarithms. rev-vdW-DF2 and optB88-vdW are close kin, so their agreement shows little. Gases are ideal, with their translation, rigid rotation, symmetry number and spin. Calculated vibrations are r²SCAN+rVV10's harmonic ones, of the whole molecule and of the surface's light atoms that it engages. A small imaginary one counts as real, and any under 50 cm⁻¹ is raised to that. Every site is taken to cover 0.2 nm², to match the calculated one, to ignore its neighbours and to trap each molecule that strikes it while it's empty. Desorption follows from that by detailed balance. “At once” marks a constant over kT/h, about 10¹³ s⁻¹, where this theory fails and no spread is given. A reaction's rate is how fast an unreacted site is converted for good, if that were its only reaction. A product can fall back until its by-product leaves, or until a further step uses it up, which is assumed to take a second. Only the time that a site spends unreacted is counted, so a rate can exceed that step's. An H atom that splits off an arriving molecule on a metal is assumed not to return. The rate includes the wait for a molecule, so it can't exceed the collisions, and methods that all reach that limit may still differ on the barrier. Tunnelling, other conformers and a weakly bound molecule's free gliding are left out, so the spread isn't the whole error. These are single steps on an ideal face, and not rates of growth.", "celsius": [150, 250, 350, 450], "gas_pressure_Pa": 10, "log10_collisions_with_a_site_per_second": [4.1, 4.1, 4.0, 4.0], "the_whole_molecule": {"vibrations": "calculated", "entropy_of_adsorption_J_per_mol_K_at_250_C_and_1_bar": -216, "desorption": {"log10_prefactor_per_second_at_250_C": 19.1, "arrhenius_activation_energy_eV_at_250_C": {"r²SCAN+rVV10": 1.57, "rev-vdW-DF2": 1.21, "optB88-vdW": 1.27}, "log10_rate_constant_per_second": {"r²SCAN+rVV10": [0.4, 4.0, 6.4, 8.1], "rev-vdW-DF2": [4.7, 7.5, 9.4, 10.7], "optB88-vdW": [4.0, 6.9, 8.9, 10.3], "spread": [4.3, 3.5, 3.0, 2.6]}}, "log10_share_of_sites_taken_if_it_did_not_react": {"r²SCAN+rVV10": [0.0, -0.3, -2.4, -4.1], "rev-vdW-DF2": [-0.7, -3.4, -5.3, -6.7], "optB88-vdW": [-0.3, -2.9, -4.9, -6.3], "spread": [0.7, 3.1, 2.9, 2.6]}}, "reactions": [{"equation": "Hf(MeCp)₂Me(OMe) → C₁₄H₁₉HfO* + H*, by C–H scission", "note": "By r²SCAN+rVV10 at 350 °C its H could return within a second, so its rate holds only if that H is carried off.", "vibrations": "calculated", "over_its_transition_state_from_the_bound_molecule": {"log10_prefactor_per_second_at_250_C": 12.5, "arrhenius_activation_energy_eV_at_250_C": {"r²SCAN+rVV10": 0.58, "rev-vdW-DF2": 0.52, "optB88-vdW": 0.56}, "log10_rate_constant_per_second": {"r²SCAN+rVV10": [5.6, 7.0, 7.9, 8.5], "rev-vdW-DF2": [6.3, 7.5, 8.3, 8.9], "optB88-vdW": [5.9, 7.2, 8.0, 8.7], "spread": [0.7, 0.5, 0.4, 0.4]}}, "log10_reverse_rate_constant_per_second": {"r²SCAN+rVV10": [-0.6, 2.4, 4.3, 5.8], "rev-vdW-DF2": [2.3, 4.7, 6.3, 7.5], "optB88-vdW": [2.2, 4.6, 6.2, 7.4], "spread": [2.9, 2.3, 2.0, 1.7]}, "log10_chance_that_a_colliding_molecule_reacts_before_it_leaves": {"r²SCAN+rVV10": [0.0, 0.0, 0.0, -0.2], "rev-vdW-DF2": [0.0, -0.3, -1.1, -1.8], "optB88-vdW": [0.0, -0.2, -0.9, -1.6], "spread": [0.0, 0.3, 1.1, 1.6]}, "log10_rate_per_site_per_second_if_it_were_the_only_reaction": {"r²SCAN+rVV10": [4.1, 4.1, 4.0, 3.8], "rev-vdW-DF2": [4.1, 3.8, 2.9, 2.2], "optB88-vdW": [4.1, 3.9, 3.1, 2.4], "spread": [0.0, 0.3, 1.1, 1.6]}}, {"equation": "Hf(MeCp)₂Me(OMe) → Hf(MeCp)₂Me* + OMe*", "note": "By r²SCAN+rVV10 at 150 °C its product mostly falls back, so its rate rests on the assumed further step, and would be higher if that is quicker, as when its parts move apart on the metal or one of them desorbs.", "vibrations": "calculated", "over_its_transition_state_from_the_bound_molecule": {"log10_prefactor_per_second_at_250_C": 12.6, "log10_rate_constant_per_second": {"r²SCAN+rVV10": [8.0, 8.9, 9.5, 9.9], "rev-vdW-DF2": [8.5, 9.3, 9.8, 10.2], "optB88-vdW": [10.0, 10.5, 10.8, 11.1], "spread": [2.0, 1.6, 1.3, 1.2]}}, "log10_rate_per_site_per_second_if_it_were_the_only_reaction": {"r²SCAN+rVV10": [-2.8, -2.7, -4.5, -6.1], "rev-vdW-DF2": [-5.4, -7.4, -8.7, -9.7], "optB88-vdW": [-6.3, -7.9, -9.1, -10.1], "spread": [3.5, 5.2, 4.6, 4.0]}}]}, "run_times": ["placing of the adsorbate's starts, by geometry alone: 11 s on 4 vCPUs (Intel Xeon).", "relaxations with a learned potential, and not DFT, 2 runs (148 atoms): 2 to 53 s each on one shared H100.", "anneals by molecular dynamics, and relaxations with a learned potential, and not DFT, 3 runs (148 atoms): 41 to 72 s each on one shared H100.", "search for poses with the learned potential PET-MAD-S 1.6.0 and D3 (148 atoms): 2,426 s on 16 vCPUs (AMD EPYC).", "search for poses with the learned potential PET-OMat-S 1.0.0 and D3 (148 atoms): 1,271 s on 16 vCPUs (AMD EPYC).", "r²SCAN+rVV10 relaxation in our DFT code, with the learned potential PET-OMat choosing the steps (112 atoms): 863 s on 60 vCPUs (Intel Xeon).", "r²SCAN+rVV10 single point in our DFT code, with a search for lower electronic states, 13 runs (112 to 148 atoms): 521 to 1,248 s each on 60 vCPUs (AMD EPYC, Intel Xeon).", "r²SCAN+rVV10 relaxation of a molecule in our DFT code, with the learned potential PET-MAD choosing the steps (36 atoms): 74 s on 16 vCPUs (AMD EPYC).", "r²SCAN+rVV10 single point of a molecule in our DFT code, with a search for lower electronic states (36 atoms): 57 s on 16 vCPUs (AMD EPYC).", "r²SCAN+rVV10 relaxation in our DFT code, with the learned potential PET-MAD choosing the steps, 10 runs (148 atoms): 757 to 3,491 s each on 60 vCPUs (AMD EPYC, Intel Xeon).", "search for the step's paths with the learned potential PET-MAD and D3(BJ), 3 runs (148 atoms): 4,678 to 8,195 s each on 32 vCPUs (AMD EPYC, Intel Xeon).", "r²SCAN+rVV10 search for saddles and their ends in our DFT code, with the learned potential PET-MAD choosing the steps, 3 runs (148 atoms): 54,022 to 56,506 s each on 60 vCPUs (AMD EPYC, Intel Xeon).", "rev-vdW-DF2 single point of a molecule in our DFT code, with a search for lower electronic states (36 atoms): 27 s on 16 vCPUs (AMD EPYC).", "optB88-vdW single point of a molecule in our DFT code, with a search for lower electronic states (36 atoms): 40 s on 16 vCPUs (Intel Xeon).", "RPBE single point of a molecule in our DFT code, with a search for lower electronic states (36 atoms): 17 s on 16 vCPUs (AMD EPYC).", "rev-vdW-DF2 single point in our DFT code, with a search for lower electronic states, 5 runs (112 to 148 atoms): 371 to 976 s each on 60 vCPUs (AMD EPYC, Intel Xeon).", "optB88-vdW single point in our DFT code, with a search for lower electronic states, 5 runs (112 to 148 atoms): 296 to 538 s each on 60 vCPUs (AMD EPYC).", "RPBE single point in our DFT code, with a search for lower electronic states, 5 runs (112 to 148 atoms): 404 to 873 s each on 60 vCPUs (AMD EPYC, Intel Xeon).", "rev-vdW-DF2 single points on 3 structures in our DFT code, with a search for lower electronic states (148 atoms): 838 s on 60 vCPUs (AMD EPYC).", "optB88-vdW single points on 3 structures in our DFT code, with a search for lower electronic states (148 atoms): 1,121 s on 60 vCPUs (AMD EPYC).", "RPBE single points on 3 structures in our DFT code, with a search for lower electronic states (148 atoms): 1,635 s on 60 vCPUs (AMD EPYC).", "search for the lowest product with the learned potential PET-MAD and D3(BJ) (148 atoms): 843 s on 16 vCPUs (AMD EPYC).", "r²SCAN+rVV10 search near a path's top in our DFT code, with the learned potential PET-MAD choosing the steps, 2 runs (148 atoms): 2,609 to 3,328 s each on 60 vCPUs (AMD EPYC).", "r²SCAN+rVV10 force constants by finite differences in our DFT code, 42 runs (112 to 148 atoms): 1,017 to 7,868 s each on 60 vCPUs (AMD EPYC, Intel Xeon).", "r²SCAN+rVV10 force constants by finite differences in our DFT code (36 atoms): 1,591 s on 16 vCPUs (AMD EPYC)."]}